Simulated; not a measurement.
{"formula": "La2PtAu3Ge4", "space_group": "P-4m2", "property": "electric field gradients and quadrupole couplings", "method": {"name": "r²SCAN", "program": "dft", "known_error": "These runs use's own PAW data, which differ from the ground state's."}, "notes": ["The gradients are for atoms at rest. Vzz is the tensor's principal value of largest size. A coupling is the size of eQVzz/h, for the isotope's tabulated quadrupole moment Q (Stone, IAEA, INDC(NDS)-0833, 2021). A site's number counts its element's sites in the structure's order.", "Spin–orbit coupling is left out, which can move the gradients at and beside Pt and Au. In our tests it moved some heavy elements' by next to nothing, and Bi's in Bi₂Se₃ by over half.", "We haven't compared a gradient at Pt with measurement, so the known error doesn't cover it."], "caution": "Some of these results are doubtful; see the notes after them.", "values": {"sites": {"La": {"Vzz_1e21_V_per_m2": 2.34, "asymmetry": 0.69, "isotope": "139La", "quadrupole_coupling_size_MHz": 11.7, "highest_NQR_line_MHz": 2.37}, "Pt": {"Vzz_1e21_V_per_m2": -10.1, "asymmetry": 0.0}, "Au1": {"Vzz_1e21_V_per_m2": -9.63, "asymmetry": 0.0, "Vzz_axis": "along c", "isotope": "197Au", "quadrupole_coupling_size_MHz": 127, "highest_NQR_line_MHz": 63.7}, "Au2": {"Vzz_1e21_V_per_m2": -3.32, "asymmetry": 0.07, "Vzz_axis": "along c (towards a neighbouring Ge)", "isotope": "197Au", "quadrupole_coupling_size_MHz": 44.0, "highest_NQR_line_MHz": 22.0}, "Ge1": {"Vzz_1e21_V_per_m2": -7.76, "asymmetry": 0.0, "isotope": "73Ge", "quadrupole_coupling_size_MHz": 36.8, "highest_NQR_line_MHz": 6.13}, "Ge2": {"Vzz_1e21_V_per_m2": -8.1, "asymmetry": 0.0, "isotope": "73Ge", "quadrupole_coupling_size_MHz": 38.4, "highest_NQR_line_MHz": 6.4}, "Ge3": {"Vzz_1e21_V_per_m2": -2.55, "asymmetry": 0.45, "isotope": "73Ge", "quadrupole_coupling_size_MHz": 12.1, "highest_NQR_line_MHz": 1.98}}}, "structure": {"cell": {"a": 4.465, "c": 10.381}, "sites": [["La", "2g", 0, 0.5, 0.2431], ["Pt", "1a", 0, 0, 0], ["Au", "1b", 0.5, 0.5, 0], ["Au", "2g", 0, 0.5, 0.6305], ["Ge", "1c", 0.5, 0.5, 0.5], ["Ge", "1d", 0, 0, 0.5], ["Ge", "2g", 0, 0.5, 0.8739]], "relaxed_in": "r²SCAN", "starting_structure": "a calculated one from the Alexandria database"}, "ground_state": {"method": "r²SCAN", "program": "dft", "energy_above_hull_meV_per_atom": 59, "magnetic_order": "none"}, "notes_on_the_results": {"notes": ["At Au2, a coarser mesh of k-points changes the gradient by 7%.", "By Löwdin's projections in the DFT code, Au1's d orbitals hold 9.56 electrons, and dxy + dx²−y² − (dxz + dyz)/2 − dz² is +0.02, with z along the axis of Vzz; Au2's d orbitals hold 9.51 electrons, and dxy + dx²−y² − (dxz + dyz)/2 − dz² is 0.00, with z along the axis of Vzz. These counts move charge from anions to cations, so they compare only between sites with like neighbours, and to about 0.03 electron. A positive imbalance makes Vzz more positive, but uneven p orbitals, which aren't counted, often outweigh it.", "The gradient at Pt is what is left of large parts that cancel.", "The gradient at Au1 and Au2 is less sure than the known error says. Those of linear gold(I) were 11 to 38% too small, and those of square-planar gold(III) up to 1.9 mm/s off, most of all where the measured one is near zero.", "At La, Pt, Ge1, Ge2 and Ge3, a coarser mesh of k-points may change the gradient by up to a quarter, or by 0.04 × 10²¹ V/m² where it is small."]}, "run_times": {"this_property": ["r²SCAN single point with electric field gradients (10 atoms, 1,960 k-points): 7.2 min on 4 vCPUs (Intel Xeon).", "r²SCAN single point with electric field gradients on a coarser k-mesh as a check (10 atoms, 968 k-points): 2.5 min on 4 vCPUs (Intel Xeon).", "r²SCAN single point (10 atoms, 432 k-points): 47 s on 4 vCPUs (AMD EPYC).", "Together these used 42 vCPU-minutes."]}}